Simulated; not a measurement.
{"material": "amorphous Hf₂Ta₂O₉ on GaN", "family": "amorphous insulators on GaN and silicon carbide", "design": {"channel": "GaN", "host": "Hf", "guest": "Ta", "share": 0.5, "nitrogen": 0}, "what": "one cell of amorphous Hf₂Ta₂O₉", "formula": "Hf16Ta16O72", "method": "Quenched from the melt with the learned potential PET-MAD, which also gave the vibrations, and relaxed with its cell in r²SCAN (our DFT code). The gap with vibrations is from one snapshot, so its difference from the gap at rest is noisy. A gap is at Γ. It passes over one filled level for every 20 anions, and up to as many empty ones that are spread over fewer than ten atoms. The optical permittivity is from r²SCAN in VASP.", "check_against_measurements": {"summary": "Barriers for holes were compared with 18 photoemission values from three groups, mostly of simple oxides on GaN. A change of insulator within one group's values was 0.63 eV off, against 1.03 eV for predicting no change, but among the metal oxides alone it was hardly better than predicting no change. Barriers for electrons failed the same check (1.6 eV off, no better than no change), and oxynitrides, the interface's own dipole and the other properties are unchecked.", "properties": {"barrier for holes": {"bar": "missed, with an error in a change of 0.63 eV, where 0.5 was allowed and predicting no change gives 1.03", "least_change_taken_as_resolved": "0.65 eV"}}, "failed": {"barrier for electrons": "an error in a change of 1.63 eV, against a bar of 0.50 and 1.60 for predicting no change"}}, "known_limit": "Against 12 measured cases on GaN and SiC, ten of this method's conduction edges were within about 0.8 eV, as often high as low. MgO's was about 3 eV too low, and that of an oxide of Al and Ti 1.5 eV too high. So a change in the barrier for electrons between insulators was no better than predicting none.", "caveats": ["By our own rule, a cell is partly crystallised if its cations' strongest Bragg peak is over half a perfect crystal's. Glassy ones have 0.15 to 0.4 of it, and some lie between.", "The hybrid's gaps of these glasses can miss those of real films by about 2 eV either way. Silica's is 9.9 eV against a measured 8.9 (Afanas'ev and Stesmans, 2000), and MgO's barriers on GaN are 2.3 eV for holes and 0.1 for electrons, against a measured 1.2 and 2.8 (Supardan and colleagues, 2019)."], "quench_ps": 13.8, "partly_crystallised": false, "density_g_cm3": 7.392, "optical_permittivity_zz": 3.771, "gap_ev": {"r2scan": 4.308, "hse06": 5.371, "dielectric_dependent_pbe0": 6.281, "dielectric_dependent_pbe0_with_vibrations": 5.846}, "cations": {"Hf": {"anions_around": 5.875, "median_bond_angstrom": 2.071}, "Ta": {"anions_around": 5.375, "median_bond_angstrom": 1.951}}, "largest_force_left_ev_angstrom": 0.033, "structure_from_learned_potential": {"lattice_angstrom": [[11.573, 0.0, 0.0], [0.0, 11.573, 0.0], [0.0, 0.0, 11.573]], "sites_fractional": [["Hf", 0.146, 0.5232, 0.5702], ["Hf", 0.0008, 0.3572, 0.0552], ["O", 0.9647, 0.9359, 0.553], ["O", 0.4038, 0.3851, 0.8337], ["O", 0.4425, 0.7705, 0.5056], ["O", 0.8005, 0.7109, 0.7226], ["O", 0.3478, 0.8399, 0.7584], ["Ta", 0.0726, 0.5523, 0.2506], ["O", 0.2218, 0.0839, 0.1718], ["O", 0.5899, 0.9269, 0.9712], ["Hf", 0.2948, 0.9197, 0.1675], ["O", 0.2244, 0.1411, 0.8418], ["O", 0.7285, 0.2887, 0.6646], ["Ta", 0.8775, 0.1292, 0.0248], ["Hf", 0.2645, 0.9853, 0.7348], ["Hf", 0.2822, 0.1969, 0.5292], ["O", 0.6664, 0.8378, 0.1516], ["O", 0.1994, 0.8666, 0.5731], ["O", 0.9311, 0.1305, 0.6987], ["O", 0.4644, 0.6949, 0.9436], ["O", 0.4737, 0.4092, 0.5643], ["Hf", 0.2939, 0.3893, 0.1121], ["Ta", 0.3372, 0.8892, 0.4935], ["O", 0.7798, 0.1579, 0.895], ["Ta", 0.5045, 0.3696, 0.3705], ["O", 0.8974, 0.5232, 0.7033], ["O", 0.4028, 0.3672, 0.236], ["Ta", 0.46, 0.8656, 0.8809], ["O", 0.7791, 0.0232, 0.0929], ["O", 0.0216, 0.0247, 0.2828], ["O", 0.9563, 0.2734, 0.4956], ["O", 0.9333, 0.4863, 0.931], ["O", 0.5696, 0.8067, 0.7721], ["O", 0.5812, 0.4063, 0.9936], ["Ta", 0.3228, 0.6786, 0.0472], ["O", 0.3385, 0.7452, 0.1892], ["Ta", 0.1108, 0.1568, 0.251], ["Ta", 0.8255, 0.5924, 0.8467], ["O", 0.0851, 0.6748, 0.6245], ["O", 0.1261, 0.8712, 0.1084], ["O", 0.1465, 0.3145, 0.181], ["O", 0.9985, 0.6834, 0.2126], ["Ta", 0.0383, 0.7969, 0.5231], ["Ta", 0.3557, 0.4191, 0.6736], ["O", 0.3633, 0.0286, 0.5754], ["O", 0.0865, 0.5316, 0.4094], ["O", 0.6044, 0.1773, 0.1189], ["Ta", 0.8124, 0.5984, 0.5786], ["O", 0.307, 0.9261, 0.345], ["O", 0.4496, 0.5612, 0.7232], ["O", 0.8115, 0.4666, 0.4866], ["O", 0.3061, 0.5641, 0.5588], ["O", 0.9968, 0.2357, 0.925], ["Hf", 0.5103, 0.5257, 0.8858], ["O", 0.9101, 0.8371, 0.0686], ["Hf", 0.9963, 0.1153, 0.5406], ["Ta", 0.3797, 0.208, 0.861], ["O", 0.7528, 0.687, 0.9674], ["O", 0.9797, 0.6966, 0.8746], ["O", 0.4366, 0.0005, 0.1458], ["Ta", 0.6573, 0.3256, 0.1062], ["O", 0.8445, 0.8804, 0.3229], ["O", 0.1168, 0.9337, 0.8159], ["Hf", 0.4858, 0.6047, 0.5443], ["O", 0.626, 0.3997, 0.2411], ["O", 0.7117, 0.8706, 0.5406], ["O", 0.2152, 0.553, 0.1699], ["O", 0.6802, 0.5255, 0.8307], ["O", 0.8179, 0.1057, 0.4706], ["Hf", 0.0494, 0.8389, 0.9524], ["Ta", 0.6856, 0.174, 0.768], ["Ta", 0.7514, 0.8413, 0.0142], ["O", 0.3586, 0.242, 0.6896], ["O", 0.3329, 0.8498, 0.9983], ["O", 0.3996, 0.2467, 0.4233], ["O", 0.224, 0.3577, 0.5685], ["O", 0.1479, 0.1015, 0.6395], ["O", 0.8996, 0.7048, 0.4938], ["O", 0.4062, 0.0312, 0.8436], ["O", 0.3483, 0.2573, 0.0089], ["O", 0.0899, 0.8043, 0.3737], ["O", 0.1444, 0.4341, 0.9872], ["Hf", 0.0942, 0.5536, 0.8749], ["Hf", 0.9915, 0.8581, 0.233], ["Hf", 0.6003, 0.0029, 0.1557], ["O", 0.1497, 0.1636, 0.4139], ["O", 0.4984, 0.5315, 0.3909], ["O", 0.9821, 0.0202, 0.9582], ["O", 0.6672, 0.0372, 0.6944], ["O", 0.816, 0.3036, 0.0636], ["O", 0.9744, 0.1923, 0.1475], ["O", 0.9617, 0.4535, 0.1938], ["Hf", 0.786, 0.2974, 0.504], ["Hf", 0.0511, 0.1115, 0.8166], ["O", 0.378, 0.5222, 0.0219], ["O", 0.6536, 0.622, 0.5721], ["Hf", 0.7143, 0.8651, 0.7168], ["O", 0.5478, 0.2066, 0.8409], ["Ta", 0.7515, 0.9653, 0.4195], ["O", 0.6259, 0.0052, 0.3295], ["O", 0.1879, 0.4892, 0.7458], ["O", 0.1793, 0.6851, 0.9599], ["O", 0.6369, 0.286, 0.4225], ["O", 0.7968, 0.902, 0.8638]]}, "structure_after_r2scan": {"lattice_angstrom": [[11.513, 0.076, 0.119], [0.076, 11.645, 0.145], [0.119, 0.145, 11.57]], "sites_fractional": [["Hf", 0.1414, 0.5217, 0.5719], ["Hf", 0.0001, 0.3577, 0.0556], ["O", 0.9546, 0.9349, 0.5606], ["O", 0.4044, 0.3817, 0.8308], ["O", 0.4378, 0.7688, 0.5066], ["O", 0.8043, 0.7119, 0.7176], ["O", 0.3522, 0.8444, 0.7578], ["Ta", 0.0744, 0.5483, 0.2512], ["O", 0.223, 0.0817, 0.1735], ["O", 0.5917, 0.9231, 0.972], ["Hf", 0.2943, 0.9158, 0.1673], ["O", 0.2269, 0.14, 0.8452], ["O", 0.7317, 0.2939, 0.6611], ["Ta", 0.8777, 0.1307, 0.0308], ["Hf", 0.2685, 0.9899, 0.7386], ["Hf", 0.2768, 0.1986, 0.5299], ["O", 0.6673, 0.8367, 0.1547], ["O", 0.1936, 0.8672, 0.5718], ["O", 0.9231, 0.1307, 0.7077], ["O", 0.4657, 0.6931, 0.9407], ["O", 0.4717, 0.4081, 0.5611], ["Hf", 0.2952, 0.3856, 0.1081], ["Ta", 0.3344, 0.8904, 0.4949], ["O", 0.7794, 0.163, 0.9036], ["Ta", 0.5028, 0.3711, 0.3676], ["O", 0.8945, 0.5214, 0.6977], ["O", 0.4054, 0.3679, 0.2306], ["Ta", 0.4644, 0.8651, 0.881], ["O", 0.7814, 0.0201, 0.0955], ["O", 0.0195, 0.0231, 0.2793], ["O", 0.9561, 0.2723, 0.5], ["O", 0.9371, 0.4876, 0.9266], ["O", 0.5774, 0.812, 0.7714], ["O", 0.579, 0.4032, 0.9874], ["Ta", 0.3234, 0.6767, 0.0489], ["O", 0.3372, 0.7408, 0.1907], ["Ta", 0.1107, 0.1538, 0.2532], ["Ta", 0.8279, 0.5951, 0.8434], ["O", 0.0828, 0.6741, 0.6234], ["O", 0.1256, 0.8733, 0.1075], ["O", 0.148, 0.3119, 0.1829], ["O", 0.0059, 0.6842, 0.2197], ["Ta", 0.0342, 0.7989, 0.5253], ["Ta", 0.3534, 0.4169, 0.6726], ["O", 0.3573, 0.0306, 0.574], ["O", 0.0868, 0.5251, 0.4101], ["O", 0.6039, 0.176, 0.1198], ["Ta", 0.8095, 0.5978, 0.574], ["O", 0.3055, 0.9225, 0.3449], ["O", 0.4474, 0.5582, 0.7186], ["O", 0.811, 0.4701, 0.4797], ["O", 0.3022, 0.5607, 0.5559], ["O", 0.9987, 0.2372, 0.9271], ["Hf", 0.5085, 0.5253, 0.8803], ["O", 0.9107, 0.8316, 0.0711], ["Hf", 0.9903, 0.1141, 0.5485], ["Ta", 0.3844, 0.206, 0.8593], ["O", 0.7562, 0.6847, 0.9694], ["O", 0.9821, 0.6979, 0.8724], ["O", 0.4373, 0.9943, 0.1444], ["Ta", 0.6543, 0.324, 0.1028], ["O", 0.8414, 0.8839, 0.3239], ["O", 0.1191, 0.9365, 0.8199], ["Hf", 0.4824, 0.6031, 0.5394], ["O", 0.6268, 0.3981, 0.237], ["O", 0.7054, 0.8747, 0.54], ["O", 0.218, 0.5503, 0.1684], ["O", 0.681, 0.5327, 0.8301], ["O", 0.817, 0.1094, 0.4686], ["Hf", 0.0488, 0.8381, 0.9532], ["Ta", 0.699, 0.1752, 0.7671], ["Ta", 0.7521, 0.8369, 0.0155], ["O", 0.3575, 0.2408, 0.6887], ["O", 0.3347, 0.8476, 0.9992], ["O", 0.394, 0.2515, 0.4227], ["O", 0.2185, 0.3569, 0.5736], ["O", 0.1425, 0.1046, 0.6462], ["O", 0.8982, 0.7065, 0.4914], ["O", 0.4109, 0.0302, 0.8449], ["O", 0.3515, 0.2538, 0.0076], ["O", 0.0871, 0.8097, 0.3756], ["O", 0.1463, 0.4343, 0.9887], ["Hf", 0.099, 0.5571, 0.8774], ["Hf", 0.9899, 0.8584, 0.2335], ["Hf", 0.6009, 0.0018, 0.1572], ["O", 0.1469, 0.1563, 0.4172], ["O", 0.4968, 0.5316, 0.3861], ["O", 0.9822, 0.022, 0.9631], ["O", 0.6806, 0.0408, 0.6953], ["O", 0.8157, 0.3054, 0.0663], ["O", 0.9746, 0.195, 0.1504], ["O", 0.9625, 0.457, 0.1902], ["Hf", 0.7853, 0.3022, 0.4991], ["Hf", 0.0516, 0.114, 0.8208], ["O", 0.3762, 0.5203, 0.0151], ["O", 0.6495, 0.6219, 0.5715], ["Hf", 0.7234, 0.8692, 0.7159], ["O", 0.553, 0.2033, 0.8318], ["Ta", 0.7496, 0.9708, 0.4201], ["O", 0.6233, 0.0088, 0.3301], ["O", 0.1892, 0.4897, 0.7474], ["O", 0.1796, 0.6871, 0.9632], ["O", 0.6347, 0.2872, 0.4219], ["O", 0.8031, 0.8996, 0.8647]]}, "run_times": ["r²SCAN and HSE06 on the channel's crystal in our DFT code (4 atoms): 11 s on 16 vCPUs (Intel Xeon).", "melt, quench and vibrations of the glass with PET-MAD, 6 runs (104 atoms): 1,534 to 1,599 s each on 4 vCPUs (AMD EPYC).", "r²SCAN relaxation of the glass in our DFT code, 6 runs (104 atoms): 231 to 659 s each on 16 vCPUs (AMD EPYC, Intel Xeon).", "levels of the glass in our DFT code, once with HSE06 and twice with dielectric-dependent PBE0, 6 runs (104 atoms): 315 to 992 s each on 16 vCPUs (AMD EPYC, Intel Xeon).", "melt and quench of the insulator on the channel with PET-MAD, 10 runs (281 atoms): 698 to 1,864 s each on 16 vCPUs (AMD EPYC, Intel Xeon).", "r²SCAN relaxation of the stack in our DFT code, 10 runs (371 atoms): 415 to 706 s each on 16 vCPUs (AMD EPYC, Intel Xeon)."]}